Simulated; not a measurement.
{"material": "amorphous Si₇₆Al₂₄ oxynitride with 16% N", "family": "silicate glasses and oxynitrides", "design": {"base": "Si", "second": "Al", "second_percent": 24, "third": null, "third_percent": 0, "fourth": null, "fourth_percent": 0, "nitrogen": 16}, "nominal_atomic_percent": {"Al": 8.76, "N": 10.16, "O": 53.35, "Si": 27.73}, "method": "The learned potential PET-MAD-S 1.6 cooled 6 melts of about 100 atoms (starting temperature 4100 to 4400 K) at 89 to 97 K/ps, with its pressure corrected to DFT's, to 45% of their starting temperature, and then to 300 K in a few ps. r²SCAN+rVV10 then relaxed each glass's atoms and volume at 0 K. Springs kept the hot anions from pairing. So fast a quench leaves more disorder than a real glass has, and the composition may really crystallise or unmix. VASP then calculated the cells in r²SCAN+rVV10 at one k-point, without spin. A learned potential proposes how the ions follow a strain or a field, and directions in which it slides are pinned. That can leave one cell's modulus a fifth too high. The moduli are Voigt's averages, an upper bound. Neighbours are counted within 1.32 times the cation's usual distance to its three nearest anions, and their means are over the cations. The mean bond length averages each kind of bond's median. The formation energy is from the elements' crystals and molecules, with no correction. The electrons' responses are plain r²SCAN's. The spectrum is of independent electrons on a finer mesh, with the empty bands raised by HSE06's shift. Tauc's line is fitted where α is 30,000 to 200,000 per cm, and no gap is given where it ends well below the cells' lowest transitions. The index is at 633 nm, from ε∞ in a finite field, with that spectrum's dispersion.", "check_against_measurements": {"summary": "Against measurements on dense films and bulk glasses of oxides and oxynitrides, this method's mean error, and its root-mean-square error in a change, were: density 1% low and 5% (45 cases); Young's modulus 18% low and 21% (29 cases); index 1% high and 3% (34 cases); dielectric constant κ 3% low and 37% (76 cases); Tauc gap 13% low and 23% (31 cases, and 1 with no value). Over amorphous materials of all sorts, they were 1% high and 2% for 50 bond lengths, and 1% high and 13% for 53 coordination numbers. No formation energy or thermal conductivity was compared.", "properties": {"density": {"bar": "met", "least_change_taken_as_resolved": "12%"}, "Young's modulus": {"bar": "missed, with an error in a change of 21% (23% among films), against a bar of 11% and 64% for predicting no change", "least_change_taken_as_resolved": "26%"}, "refractive index": {"bar": "missed, with an error in a change of 4.1% among films, against a bar of 3.5% and 19% for predicting no change", "least_change_taken_as_resolved": "7%"}, "dielectric constant κ": {"bar": "missed, with an error in a change of 37% (45% among films), against a bar of 15% and 90% for predicting no change", "least_change_taken_as_resolved": "45%"}, "Tauc gap": {"bar": "missed, with an error in a change of 23%, against a bar of 9% and 39% for predicting no change", "least_change_taken_as_resolved": "26%"}, "mean bond length": {"bar": "missed, with an error in a change of 2.7% among films, against a bar of 2% and 22% for predicting no change", "least_change_taken_as_resolved": "4%"}, "mean coordination number": {"bar": "missed, with an error in a change of 13% (15% among films), against a bar of 10% and 69% for predicting no change", "least_change_taken_as_resolved": "17%"}}}, "density_g_per_cm3": {"mean": 2.614, "standard_error": 0.062, "cells": 6}, "youngs_modulus_gpa": {"mean": 103.987, "standard_error": 7.468, "cells": 6}, "refractive_index": {"mean": 1.599, "standard_error": 0.017, "cells": 4}, "static_dielectric_constant": {"mean": 5.494, "standard_error": 0.348, "cells": 4}, "tauc_gap_ev": {"mean": 6.033, "standard_error": 0.119, "cells": 4}, "mean_coordination": {"mean": 4.032, "standard_error": 0.021, "cells": 6}, "mean_bond_length_angstrom": {"mean": 1.682, "standard_error": 0.004, "cells": 6}, "formation_energy_ev_per_atom": {"mean": -2.635, "standard_error": 0.011, "cells": 6}, "neighbours": {"Al": {"N": {"number": 0.868, "median_distance_angstrom": 1.876}, "O": {"number": 3.264, "median_distance_angstrom": 1.77}}, "N": {"Al": {"number": 0.754, "median_distance_angstrom": 1.876}, "Si": {"number": 2.377, "median_distance_angstrom": 1.719}}, "O": {"Al": {"number": 0.541, "median_distance_angstrom": 1.77}, "Si": {"number": 1.622, "median_distance_angstrom": 1.625}}, "Si": {"N": {"number": 0.873, "median_distance_angstrom": 1.719}, "O": {"number": 3.127, "median_distance_angstrom": 1.625}}}, "spectrum": {"note": "Near and below the gap it includes the defect states that so fast a quench leaves.", "photon_energy_ev": [5.0, 5.5, 6.0, 6.5, 7.0, 7.5, 8.0, 8.5, 9.0], "epsilon_2": [0.003, 0.012, 0.025, 0.078, 0.166, 0.364, 0.547, 0.805, 1.116]}, "notes_on_the_results": {"remarks": ["HSE06's highest filled and lowest empty levels at Γ, which may be a defect's, lie 5.05, 4.63, 4.92, 5.19 eV apart in the cells. It puts the six levels on each side of the gap 1.03 eV further apart, on average, than r²SCAN does.", "Tauc's line is fitted to the cells' mean r²SCAN spectrum of independent electrons, raised by that much, where α is 30,000 to 200,000 cm⁻¹. α first reaches 10,000 cm⁻¹ at 6.35 eV and 100,000 cm⁻¹ at 7.85 eV.", "The cells' own indices are 1.590, 1.644, 1.562, 1.598, and those cells' mean density is 2.558 g/cm³."]}, "run_times": ["melt and quench on the learned potential PET-MAD-S 1.6 (with VASP's single points, to correct its pressure), 6 runs (99 to 101 atoms): 5,389 to 7,371 s each on 4 vCPUs (AMD EPYC).", "r²SCAN+rVV10 relaxation in VASP, 6 runs (99 to 101 atoms): 190 to 765 s each on 16 vCPUs (AMD EPYC, Intel Xeon).", "r²SCAN response to a field in VASP, 4 runs (99 to 101 atoms): 608 to 1,427 s each on 16 vCPUs (AMD EPYC, Intel Xeon).", "r²SCAN+rVV10 force constants in VASP, 4 runs (99 to 101 atoms): 419 to 649 s each on 16 vCPUs (AMD EPYC, Intel Xeon).", "r²SCAN+rVV10 elastic constants in VASP, 6 runs (99 to 101 atoms): 600 to 1,413 s each on 16 vCPUs (AMD EPYC, Intel Xeon).", "HSE06 levels in VASP, 4 runs (99 to 101 atoms): 103 to 144 s each on 16 vCPUs (AMD EPYC).", "r²SCAN optical spectrum in VASP, 4 runs (99 to 101 atoms): 319 to 621 s each on 16 vCPUs (AMD EPYC).", "r²SCAN response to a field in VASP (again, by damped steps, as the Born charges had missed their sum rule) (99 atoms): 1,899 s on 16 vCPUs (AMD EPYC)."]}